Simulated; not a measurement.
{"formula": "CaP", "space_group": "P-62m", "property": "point defect", "of": {"defect": "Ge on P's site", "site": ["P", "4h", "1/3", "2/3", 0.2007]}, "method": {"name": "HSE06 supercell at one k-point, with the atoms held where r²SCAN left them after a search in PBEsol, and corrected for its size", "program": "VASP 6.6.1, with our DFT code for the band gap and the permittivities, and pydefect 0.10.1 for the correction"}, "notes": ["Each charge's spin was chosen at a k-point that splits degenerate levels, and in PBEsol unless another came close there, so a higher one may be the true one. Only the nearest neighbours are listed, so longer bonds may be left out."], "caution": "Some of these results are doubtful; see the notes after them.", "values": {"host_band_gap_eV": 1.0, "stable_charges": [1, 0, -1], "transition_levels": [{"charges": "+1/0", "above_valence_band_eV": 0.11, "below_conduction_band_eV": 0.9}, {"charges": "0/-1", "above_valence_band_eV": 0.52, "below_conduction_band_eV": 0.49}]}, "structure": {"cell": {"a": 7.638, "c": 5.724}, "sites": [["Ca", "3f", 0.3083, 0, 0], ["Ca", "3g", 0.6428, 0, 0.5], ["P", "2e", 0, 0, 0.3042], ["P", "4h", "1/3", "2/3", 0.2007]], "relaxed_in": "r²SCAN", "starting_structure": "a calculated one from the Materials Project"}, "ground_state": {"method": "r²SCAN", "program": "our DFT code", "energy_above_hull_meV_per_atom": 0, "magnetic_order": "none"}, "notes_on_the_results": {"notes": ["Charges from +3 to −1 were calculated, in a supercell of 48 atoms whose images lie 9.5 Å apart. There, at one mean-value k-point, away from Γ, VASP relaxed 15 defect structures with PBEsol, and then, with r²SCAN, the best at each charge that the defect held. A relaxation stops, often at its first step in the second functional, once it is predicted to gain under 4 meV more in the first or 8 meV in the second, and that gain is counted. One that runs out of steps may have up to 50 meV left. The size correction (after Kumagai and Oba) uses a static permittivity of 10.0 to 15.3 by axis. Of two sites it is on the one that is lowest at a charge of −1, by 0.03 eV in PBEsol. Its other charges were started only there, and on another site its levels may differ.", "VASP then ran HSE06 on four of the defect's structures and on the perfect cell, with the atoms held. Those are the states that were stable in r²SCAN or might become so, and the hybrid hasn't tested any other charge. The valence-band top is the perfect cell's highest level, moved by r²SCAN's step from its k-point to the true top, and the gap of 1.0 eV is HSE06's by our DFT code.", "As the Fermi level rises through the gap, the defect's charge goes from +1 to 0, then −1. (+1/0) lies 0.11 eV above the valence-band top and 0.90 eV below the conduction-band bottom. (0/−1) lies 0.52 eV above the valence-band top and 0.49 eV below the conduction-band bottom.", "Counting from the valence-band top, the study from r²SCAN's energies, in the same gap, has (+1/0) at 0.15 eV; (0/−1) at 0.53 eV.", "At a charge of −1, it has 1 P at 2.43 Å and 3 Ca at 2.91 Å, where P had 1 P at 2.30 Å and 3 Ca at 2.89 Å. At a charge of 0, with one unpaired electron and 45% of the atoms' spin on one Ge, it has 1 P at 2.36 Å, where P had 1 P at 2.30 Å. At a charge of +1, with two unpaired electrons and 42% of the atoms' spin on one Ge, it has 1 P at 2.30 Å, where P had 1 P at 2.30 Å.", "The level (+1/0) lies so near the valence-band top that the charge +1 may not be stable.", "The remaining notes are on the crystal's structure and ground state.", "At its size, the gap in r²SCAN is typically 20 to 40% too narrow, by our tests, and can be under half the real one."], "on_the_method": {"known_error": "Only two deep acceptors' levels were checked, which were 0.06 and 0.13 eV deeper than measured."}}, "run_times": {"this_property": ["Our DFT code, r²SCAN single point (12 atoms, 36 k-points): 12 s on 4 vCPUs (Intel Xeon).", "Our DFT code, HSE06 single point with band energies (12 atoms, 80 k-points, bands at 2 k-points): 78 s on 16 vCPUs (Intel Xeon).", "Our DFT code, r²SCAN single point with band energies (12 atoms, 80 k-points, bands at 4 k-points): 11 s on 4 vCPUs (Intel Xeon).", "Our DFT code, r²SCAN DFPT Γ-point phonons, permittivity and Born charges with their ground state (12 atoms, 96 k-points, 288-point k-mesh for the density and further k-points of its own for the field's response): 81 s on 16 vCPUs (AMD EPYC).", "pydefect, finite-size charge corrections, 35 runs: 2 to 4 s each on 4 vCPUs (AMD EPYC), summing to 1.8 min.", "Its runs, timed or not, include those on the perfect crystal, and the semilocal search for the defect's structures."]}}